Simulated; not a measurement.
{"subject": "A step of wet etching: the Si–O bond of Si(OSiH₃)(OH)₂–OSiH₃, attacked in water by water, helped by H₂SO₄, with 3 further water molecules", "context": "The cluster is a free molecule that stands for one site of SiO₂, with no lattice to hold it. The etchant is met in hot sulfuric acid. Clusters and etchants are crossed systematically, so this needn't be a workable etch, and one step's rate isn't a film's etch rate.", "cluster_smiles": "O[Si:1](O)(O[SiH3])[O:2][SiH3]", "etchant_smiles": "[OH2:3].OS(O)(=O)=O", "numbered_atoms": "1 is the centre, 2 leaves it, and 3 or an atom like it attacks. Protons on N, O, S and halogens are free to move, so the names are of the starting forms.", "total_charge": 0, "method": {"search": "A learned potential (OrbMol-v2), with a correction for the solvent that we fitted to DFT, searched at random for the complexes, intermediates and saddles, with protons passing directly or by way of the other molecules. It kept only paths on which the named etchant breaks the named bond, though a water may bind the centre too, and which leave the cluster's other bonds whole. So an attack by another of the molecules, on another bond or on a capping group may be faster. Most of that search ran on a quicker network that we taught to copy the potential, which then refined the lowest. All structures are closed shells, so no path by way of radicals, or of the solid's own electrons and holes, was searched.", "structures_and_vibrations": "B3LYP-D4 in PySCF, in a C-PCM continuum of water with SMD's radii (but at least 2 Å for metals), then converged the lowest candidates, followed each saddle downhill to both its ends by relaxations in short steps, and gave the vibrations, by differences of its forces. Its basis is def2-SVP on H to F, and def2-TZVP on heavier atoms without the main groups' f functions, with diffuse functions on N, chalcogens and halogens. Every structure, vibration and energy here is from DFT or beyond. ", "energies": "Final energies are single points by PySCF, in the def2-TZVPD basis with density fitting, in SMD's continuum of water at 25 °C, with SMD18's radii for Br and I and at least 2 Å for each metal. Elements past Kr have def2's scalar-relativistic core potentials, and there is no other relativity, no spin–orbit coupling and no counterpoise correction. The second continuum is C-PCM, with 1.2 times the van der Waals radii (1.32 Å for H, and at least 2.4 Å for metals) and no surface tensions. The values in a vacuum are on the same structures. There most ions with two or more negative charges don't bind their last electrons, which only the basis holds in. CCSD(T) is a composite estimate of its basis limit in a vacuum, with ωB97M-V's solvation energy added: Hartree–Fock in quadruple zeta, MP2's correlation extrapolated from triple and quadruple zeta (both by PySCF), and Psi4's DLPNO-CCSD(T) less its local MP2 in triple zeta, with its normal cut-offs, but for a tight one on pairs and looser ones on triples. The bases are jun-cc-pV(n+d)Z for H, B to F and Al to Cl, cc-pwCVnZ for the d block, and aug-cc-pwCVnZ less its highest diffuse shell for the heavier p block, with core potentials from Cu on. The d block's outer cores and the heavier p block's d shells are correlated, and other cores are frozen. On 14 small reactions of ours, the local approximation was 0.014 eV (0.6% of their mean size) from canonical CCSD(T) on average, and at most 0.04 eV (3%), and bound every complex a little too weakly.", "charges_and_bond_orders": "Charges, Wiberg's bond orders (both in intrinsic atomic orbitals) and frontier levels are ωB97M-V's in SMD. Atoms are numbered by their lines in that point's own structure, and angles are in degrees.", "free_energies": "A free energy adds to each method's energy the zero-point and thermal terms of a rigid rotor and harmonic oscillator, with Grimme's free-rotor entropy for soft modes, at 1 mol/L. Each state is the lowest arrangement that was found for it, with no symmetry number or entropy of conformers, so values are for one bond. Changes of conformer and of hydrogen bonds, the moves of protons away from an intermediate's centre or within the reactants' and products' complexes, and a metal's uptake of water are all taken to be fast.", "barriers_and_rates": "The barrier is the largest rise in free energy along the path, from the separate reactants, their complex, or any intermediate that is reached before that rise's top. B3LYP-D4, with estimated thermal terms, judges which minima off the path are so reached. But where such a minimum seemed deep enough to raise the barrier, and its way in lay within about 30 kJ/mol of that top, ωB97M-V at 25 °C settles it for all methods. Every method's barrier is along the path that is lowest by ωB97M-V, which needn't be its own lowest. Rates are Eyring's, with no tunnelling or recrossing. The continuum is that of pure water at 25 °C at every temperature, which is a rough stand-in for a hot or concentrated bath, and its own entropy is counted in the energy. Bringing molecules together costs a gas's entropy here, so a barrier from the separate reactants probably grows too fast with temperature, by roughly 15 kJ/mol in 100 K, and these rates give no reliable activation energy."}, "known_errors": "These calculations missed their check against measurements, in every method. On 31 measured rates of molecules in water, ωB97M-V's barriers are 13 kJ/mol (17%) off on average, which is over a hundredfold in rate. It orders 49 of 53 clearly different pairs of molecules' rates rightly, but its differences are about as far off as the measured ones are large. Against 19 etch rates of Si, Ge and their compounds, each taken as one site's barrier, it's 27 kJ/mol (30%) off, and orders only 16 of 21 clear pairs rightly, so it doesn't predict selectivities. Its 22 activation energies are 30 kJ/mol (51%) too low on average. No molecule tested an oxidation, fluoride's attack on Si, or any bond of Si or Ge but Si–O, and nothing tested HfO₂, ZrO₂, a low-k film or any III–V compound but AlN. For Si–O bonds, ωB97M-V's barriers are 13 kJ/mol (19%) too high on average for four methylsiloxanes with H₃O⁺ and OH⁻, but 30 (30%) too low against six etch rates of silica. Water's own path also runs in such a bath, so a barrier above water's doesn't mean that this etchant slows the step. In our own tests, three new searches in place of the one, with an earlier and less thorough way of following them up, moved 102 barriers by 4 kJ/mol (6%) on average, 13 of them by over 10, and by at most 26. Converging and vibrating the structures again in a triple-zeta basis on every atom moved 21 smaller cases' barriers by 1.2 kJ/mol (1.4%) on average, and by at most 4. The forces leave out the grid's response. Adding it, on a finer grid, moved 34 structures' free energies by 0.3 kJ/mol on average (0.4% of a typical barrier), and by at most 3.", "separate_reactants": {"about": "The zero of every level is the cluster alone at 1 mol/L, and the etchant together with its waters at 1 mol/L, each in the continuum. That leaves out the coming together of HSO₄⁻ and H₃O⁺ from a dilute bath, whose free energy is +13 kJ/mol by ωB97M-V at 1 mol/L, from three waters round each.", "cluster": {"centre": "Si2", "centre's_charge": 1.96, "centre's_neighbours": [{"atoms": "Si2–O6", "group": "O(Si), which leaves", "length_ang": 1.619, "bond_order": 0.73, "charge": -1.02, "hydrogen_bonds_accepted": 0}, {"atoms": "Si2–O1", "group": "OH", "length_ang": 1.633, "bond_order": 0.76, "charge": -0.91, "hydrogen_bonds_accepted": 0, "angle_from_the_leaving_atom": 105}, {"atoms": "Si2–O3", "group": "OH", "length_ang": 1.636, "bond_order": 0.75, "charge": -0.91, "hydrogen_bonds_accepted": 0, "angle_from_the_leaving_atom": 112}, {"atoms": "Si2–O4", "group": "O(Si)", "length_ang": 1.619, "bond_order": 0.72, "charge": -1.02, "hydrogen_bonds_accepted": 0, "angle_from_the_leaving_atom": 111}], "highest_filled_eV": -11.099, "lowest_empty_eV": 0.637, "imaginary_modes_counted_as_real_per_cm": ["16i"]}, "etchant_with_its_waters": {"molecules": "HSO₄⁻ + H₃O⁺ + 3 H₂O", "highest_filled_eV": -10.392}}, "mechanism": "associative: the centre takes a new group, and the bond breaks afterwards", "lowest_path_found": [{"point": "the reactants' complex", "molecules": "Si₃H₈O₄ + HSO₄⁻ + H₃O⁺ + 3 H₂O", "free_energy_at_25_C_kJ_per_mol": {"ωB97M-V": 19.9, "PBE0-D3(BJ)": 14.8, "r²SCAN-D4": 13.2, "LC-ωPBE-D3(BJ)": 20.1, "ωB97M-V in C-PCM": 12.8}, "energy_without_thermal_terms_by_ωB97M-V_kJ_per_mol": -48.7, "centre": "Si2", "centre's_charge": 1.95, "centre's_neighbours": [{"atoms": "Si2–O6", "group": "O(Si), which leaves", "length_ang": 1.611, "bond_order": 0.75, "charge": -1.01, "hydrogen_bonds_accepted": 0}, {"atoms": "Si2–O1", "group": "OH", "length_ang": 1.639, "bond_order": 0.73, "charge": -0.89, "hydrogen_bonds_accepted": 1, "angle_from_the_leaving_atom": 107}, {"atoms": "Si2–O3", "group": "OH", "length_ang": 1.643, "bond_order": 0.72, "charge": -0.89, "hydrogen_bonds_accepted": 1, "angle_from_the_leaving_atom": 113}, {"atoms": "Si2–O4", "group": "O(Si)", "length_ang": 1.613, "bond_order": 0.75, "charge": -1.01, "hydrogen_bonds_accepted": 0, "angle_from_the_leaving_atom": 110}]}, {"point": "saddle 1", "what": "Between the two ends of its descents, Si2–O16 forms.", "unstable_mode_per_cm": "118i", "that_mode_mostly_changes": ["Si2–O16"], "free_energy_at_25_C_kJ_per_mol": {"ωB97M-V": 68.9, "PBE0-D3(BJ)": 72.6, "r²SCAN-D4": 68.5, "LC-ωPBE-D3(BJ)": 70.6, "ωB97M-V in C-PCM": 70.3}, "energy_without_thermal_terms_by_ωB97M-V_kJ_per_mol": -2.6, "centre": "Si2", "centre's_charge": 1.9, "centre's_neighbours": [{"atoms": "Si2–O6", "group": "O(Si), which leaves", "length_ang": 1.692, "bond_order": 0.63, "charge": -1.01, "hydrogen_bonds_accepted": 1}, {"atoms": "Si2–O1", "group": "OH", "length_ang": 1.643, "bond_order": 0.75, "charge": -0.89, "hydrogen_bonds_accepted": 0, "angle_from_the_leaving_atom": 102}, {"atoms": "Si2–O3", "group": "OH", "length_ang": 1.664, "bond_order": 0.69, "charge": -0.85, "hydrogen_bonds_accepted": 1, "angle_from_the_leaving_atom": 98}, {"atoms": "Si2–O4", "group": "O(Si)", "length_ang": 1.624, "bond_order": 0.72, "charge": -1.01, "hydrogen_bonds_accepted": 0, "angle_from_the_leaving_atom": 102}, {"atoms": "Si2–O16", "group": "OH₂", "length_ang": 2.273, "bond_order": 0.21, "charge": -0.73, "hydrogen_bonds_accepted": 0, "angle_from_the_leaving_atom": 179}]}, {"point": "intermediate 1", "what": "an adduct", "molecules": "Si₃H₁₀O₅ + HSO₄⁻ + H₃O⁺ + 2 H₂O", "free_energy_at_25_C_kJ_per_mol": {"ωB97M-V": 63.2, "PBE0-D3(BJ)": 66.9, "r²SCAN-D4": 62.1, "LC-ωPBE-D3(BJ)": 63.7, "ωB97M-V in C-PCM": 64.7}, "energy_without_thermal_terms_by_ωB97M-V_kJ_per_mol": -7.3, "centre": "Si2", "centre's_charge": 1.87, "centre's_neighbours": [{"atoms": "Si2–O6", "group": "O(Si), which leaves", "length_ang": 1.746, "bond_order": 0.56, "charge": -0.99, "hydrogen_bonds_accepted": 1}, {"atoms": "Si2–O1", "group": "OH", "length_ang": 1.649, "bond_order": 0.75, "charge": -0.92, "hydrogen_bonds_accepted": 0, "angle_from_the_leaving_atom": 96}, {"atoms": "Si2–O3", "group": "OH", "length_ang": 1.692, "bond_order": 0.65, "charge": -0.85, "hydrogen_bonds_accepted": 1, "angle_from_the_leaving_atom": 93}, {"atoms": "Si2–O4", "group": "O(Si)", "length_ang": 1.643, "bond_order": 0.69, "charge": -1.01, "hydrogen_bonds_accepted": 0, "angle_from_the_leaving_atom": 94}, {"atoms": "Si2–O8", "group": "OH₂", "length_ang": 1.944, "bond_order": 0.37, "charge": -0.7, "hydrogen_bonds_accepted": 0, "angle_from_the_leaving_atom": 177}]}, {"point": "saddle 2", "what": "Between the two ends of its descents, H27 moves from O16 to O9 and H28 moves from O11 to O6.", "unstable_mode_per_cm": "621i", "that_mode_mostly_changes": ["O9–H27", "O16–H27"], "free_energy_at_25_C_kJ_per_mol": {"ωB97M-V": 72.8, "PBE0-D3(BJ)": 72.4, "r²SCAN-D4": 67.1, "LC-ωPBE-D3(BJ)": 69.0, "ωB97M-V in C-PCM": 72.2}, "energy_without_thermal_terms_by_ωB97M-V_kJ_per_mol": 11.7, "centre": "Si2", "centre's_charge": 1.88, "centre's_neighbours": [{"atoms": "Si2–O6", "group": "OH(Si), which leaves", "length_ang": 1.888, "bond_order": 0.41, "charge": -0.85, "hydrogen_bonds_accepted": 0}, {"atoms": "Si2–O1", "group": "OH", "length_ang": 1.634, "bond_order": 0.78, "charge": -0.92, "hydrogen_bonds_accepted": 0, "angle_from_the_leaving_atom": 93}, {"atoms": "Si2–O3", "group": "OH", "length_ang": 1.669, "bond_order": 0.7, "charge": -0.87, "hydrogen_bonds_accepted": 1, "angle_from_the_leaving_atom": 90}, {"atoms": "Si2–O4", "group": "O(Si)", "length_ang": 1.635, "bond_order": 0.7, "charge": -1.01, "hydrogen_bonds_accepted": 0, "angle_from_the_leaving_atom": 88}, {"atoms": "Si2–O8", "group": "OH₂", "length_ang": 1.844, "bond_order": 0.44, "charge": -0.7, "hydrogen_bonds_accepted": 0, "angle_from_the_leaving_atom": 179}], "other_changing_bonds": [{"atoms": "O6–H28", "length_ang": 1.057, "bond_order": 0.58}, {"atoms": "O9–H27", "length_ang": 1.234, "bond_order": 0.4}, {"atoms": "O11–H28", "length_ang": 1.43, "bond_order": 0.24}, {"atoms": "O16–H27", "length_ang": 1.187, "bond_order": 0.43}]}, {"point": "intermediate 2", "what": "an adduct", "molecules": "Si₃H₁₁O₅⁺ + HSO₄⁻ + 3 H₂O", "free_energy_at_25_C_kJ_per_mol": {"ωB97M-V": 69.0, "PBE0-D3(BJ)": 72.4, "r²SCAN-D4": 69.2, "LC-ωPBE-D3(BJ)": 69.0, "ωB97M-V in C-PCM": 63.3}, "energy_without_thermal_terms_by_ωB97M-V_kJ_per_mol": -2.0, "centre": "Si2", "centre's_charge": 1.88, "centre's_neighbours": [{"atoms": "Si2–O6", "group": "OH(Si), which leaves", "length_ang": 1.927, "bond_order": 0.38, "charge": -0.84, "hydrogen_bonds_accepted": 0}, {"atoms": "Si2–O1", "group": "OH", "length_ang": 1.633, "bond_order": 0.78, "charge": -0.92, "hydrogen_bonds_accepted": 0, "angle_from_the_leaving_atom": 92}, {"atoms": "Si2–O3", "group": "OH", "length_ang": 1.664, "bond_order": 0.71, "charge": -0.88, "hydrogen_bonds_accepted": 1, "angle_from_the_leaving_atom": 89}, {"atoms": "Si2–O4", "group": "O(Si)", "length_ang": 1.636, "bond_order": 0.69, "charge": -1.01, "hydrogen_bonds_accepted": 0, "angle_from_the_leaving_atom": 86}, {"atoms": "Si2–O8", "group": "OH₂", "length_ang": 1.819, "bond_order": 0.46, "charge": -0.71, "hydrogen_bonds_accepted": 0, "angle_from_the_leaving_atom": 179}]}, {"point": "saddle 3", "what": "Between the two ends of its descents, Si2–O6 breaks and H26 moves from O8 to O14.", "unstable_mode_per_cm": "154i", "that_mode_mostly_changes": ["Si2–O6"], "free_energy_at_25_C_kJ_per_mol": {"ωB97M-V": 70.9, "PBE0-D3(BJ)": 73.8, "r²SCAN-D4": 70.3, "LC-ωPBE-D3(BJ)": 72.4, "ωB97M-V in C-PCM": 67.3}, "energy_without_thermal_terms_by_ωB97M-V_kJ_per_mol": 5.9, "centre": "Si2", "centre's_charge": 1.91, "centre's_neighbours": [{"atoms": "Si2–O6", "group": "OH(Si), which leaves", "length_ang": 2.287, "bond_order": 0.2, "charge": -0.87, "hydrogen_bonds_accepted": 0}, {"atoms": "Si2–O1", "group": "OH", "length_ang": 1.616, "bond_order": 0.81, "charge": -0.91, "hydrogen_bonds_accepted": 0, "angle_from_the_leaving_atom": 86}, {"atoms": "Si2–O3", "group": "OH", "length_ang": 1.647, "bond_order": 0.73, "charge": -0.87, "hydrogen_bonds_accepted": 1, "angle_from_the_leaving_atom": 82}, {"atoms": "Si2–O4", "group": "O(Si)", "length_ang": 1.616, "bond_order": 0.73, "charge": -1.01, "hydrogen_bonds_accepted": 0, "angle_from_the_leaving_atom": 82}, {"atoms": "Si2–O8", "group": "OH₂", "length_ang": 1.75, "bond_order": 0.52, "charge": -0.73, "hydrogen_bonds_accepted": 0, "angle_from_the_leaving_atom": 178}], "other_changing_bonds": [{"atoms": "O8–H26", "length_ang": 1.04, "bond_order": 0.62}, {"atoms": "O14–H26", "length_ang": 1.5, "bond_order": 0.2}]}, {"point": "the products' complex", "molecules": "Si₂H₆O₄ + HSO₄⁻ + SiH₄O + H₃O⁺ + 2 H₂O", "free_energy_at_25_C_kJ_per_mol": {"ωB97M-V": 41.3, "PBE0-D3(BJ)": 35.8, "r²SCAN-D4": 35.3, "LC-ωPBE-D3(BJ)": 39.1, "ωB97M-V in C-PCM": 43.6}, "energy_without_thermal_terms_by_ωB97M-V_kJ_per_mol": -25.0, "centre": "Si2", "centre's_charge": 1.95, "centre's_neighbours": [{"atoms": "Si2–O6", "group": "OH(Si), which leaves", "length_ang": 3.677, "bond_order": 0, "charge": -0.88, "hydrogen_bonds_accepted": 1}, {"atoms": "Si2–O1", "group": "OH", "length_ang": 1.633, "bond_order": 0.74, "charge": -0.89, "hydrogen_bonds_accepted": 1}, {"atoms": "Si2–O3", "group": "OH", "length_ang": 1.642, "bond_order": 0.72, "charge": -0.89, "hydrogen_bonds_accepted": 1}, {"atoms": "Si2–O4", "group": "O(Si)", "length_ang": 1.614, "bond_order": 0.74, "charge": -1.01, "hydrogen_bonds_accepted": 0}, {"atoms": "Si2–O8", "group": "OH", "length_ang": 1.634, "bond_order": 0.76, "charge": -0.91, "hydrogen_bonds_accepted": 0}]}], "barrier": {"at_25_C_kJ_per_mol": {"ωB97M-V": 72.8, "PBE0-D3(BJ)": 73.8, "r²SCAN-D4": 70.3, "LC-ωPBE-D3(BJ)": 72.4, "ωB97M-V in C-PCM": 72.2}, "range_over_the_methods_kJ_per_mol": 3.5, "that_range_as_percent_of_ωB97M-V's_barrier": 5, "by_ωB97M-V_it_runs": "from the separate reactants to saddle 2", "its_parts_by_ωB97M-V_kJ_per_mol": {"energy_in_a_vacuum": 37.3, "the_continuum": -25.5, "zero_point_energy": 0.5, "thermal_enthalpy": -2.4, "minus_T_times_entropy": 63.0}, "the_same_rise_by_the_structures'_B3LYP-D4_kJ_per_mol": 73.4}, "rates": [{"celsius": 25, "barrier_by_ωB97M-V_kJ_per_mol": 72.8, "log10_of_the_rate_per_second_with_1_mol_per_L_of_etchant_with_its_parts_together": {"ωB97M-V": 0.0, "PBE0-D3(BJ)": -0.1, "r²SCAN-D4": 0.5, "LC-ωPBE-D3(BJ)": 0.1, "ωB97M-V in C-PCM": 0.1}}, {"celsius": 80, "barrier_by_ωB97M-V_kJ_per_mol": 84.4, "log10_of_the_rate_per_second_with_1_mol_per_L_of_etchant_with_its_parts_together": {"ωB97M-V": 0.4, "PBE0-D3(BJ)": 0.3, "r²SCAN-D4": 0.8, "LC-ωPBE-D3(BJ)": 0.5, "ωB97M-V in C-PCM": 0.5}}, {"celsius": 160, "barrier_by_ωB97M-V_kJ_per_mol": 101.2, "log10_of_the_rate_per_second_with_1_mol_per_L_of_etchant_with_its_parts_together": {"ωB97M-V": 0.7, "PBE0-D3(BJ)": 0.8, "r²SCAN-D4": 1.2, "LC-ωPBE-D3(BJ)": 0.9, "ωB97M-V in C-PCM": 0.8}}], "net_reaction": {"about": "That bond's reaction with the neutral reagent, between separate molecules in the continuum with no explicit water, each at 1 mol/L but for water, which is pure. Against eight measured equilibria, ωB97M-V's net reactions are 28 kJ/mol (109%) too favourable for the four in which HF replaces a borate's OH, and 6 (47%) off on average for the rest.", "smiles": "O + O[Si](O)(O[SiH3])O[SiH3] >> O[SiH3] + O[Si](O)(O)O[SiH3]", "free_energy_at_25_C_kJ_per_mol": {"ωB97M-V": 6.2, "PBE0-D3(BJ)": 7.0, "r²SCAN-D4": 5.2, "LC-ωPBE-D3(BJ)": 8.9, "CCSD(T)": 8.4, "ωB97M-V in C-PCM": 6.6}, "energy_without_thermal_terms_by_ωB97M-V_kJ_per_mol": 19.2}, "other_saddles_or_held_points": {"about": "These are the structures' own B3LYP-D4 energies, with no thermal terms, above the reactants' complex. None is on the paths above.", "list": [{"between": ["the products' complex", "an adduct"], "is_a_saddle": true, "energy_kJ_per_mol": 72.5, "changing_bonds_ang": ["Si–O 2.20"]}, {"between": ["the reactants' complex", "intermediate 2"], "is_a_saddle": true, "energy_kJ_per_mol": 75.9, "changing_bonds_ang": ["Si–O 1.92", "O–H 1.04", "O–H 1.21", "O–H 1.47", "O–H 1.21"]}, {"between": ["intermediate 1", "an adduct"], "is_a_saddle": true, "energy_kJ_per_mol": 78.6, "changing_bonds_ang": ["O–H 1.17", "O–H 1.24"]}, {"between": ["intermediate 2", "an adduct"], "is_a_saddle": true, "energy_kJ_per_mol": 81.9, "changing_bonds_ang": ["O–H 1.21", "O–H 1.21"]}, {"between": ["an adduct", "an adduct"], "is_a_saddle": true, "energy_kJ_per_mol": 83.9, "changing_bonds_ang": ["O–H 1.20", "O–H 1.21", "O–H 1.47", "O–H 1.05"]}, {"between": ["the products' complex", "an adduct"], "is_a_saddle": true, "energy_kJ_per_mol": 87.9, "changing_bonds_ang": ["Si–O 1.86", "O–H 1.21", "O–H 1.20", "O–H 1.47", "O–H 1.05"]}, {"between": ["the products' complex", "intermediate 1"], "is_a_saddle": true, "energy_kJ_per_mol": 88.9, "changing_bonds_ang": ["O–H 1.05", "Si–O 1.86", "O–H 1.18", "O–H 1.23", "O–H 1.45"]}]}, "starts_in_the_search": 8965, "series": ["Si–OSiH₃, with OH or OSiH₃ on the centre, in which what changes is the number of OSiH₃ groups on the centre", "Si(OSiH₃)–OSiH₃, with OH or F on the centre, in which what changes is the number of F groups on the centre", "Si(OSiH₃)(OH)₂–OSiH₃ with each etchant"], "structures_ang": {"the separate cluster": ["O -2.441 0.734 0.450", "Si -0.810 0.674 0.385", "O -0.113 2.071 0.872", "O -0.294 0.429 -1.129", "Si 0.935 0.482 -2.228", "O -0.396 -0.566 1.340", "Si 0.429 -1.984 1.510", "H -2.897 1.464 0.005", "H -0.295 2.407 1.763", "H 0.892 1.777 -2.947", "H 2.237 0.339 -1.533", "H 0.745 -0.633 -3.183", "H 1.373 -1.848 2.644", "H 1.174 -2.278 0.263", "H -0.540 -3.069 1.789"], "the reactants' complex": ["O -1.077 0.837 -0.043", "Si -1.517 -0.725 -0.277", "O -0.188 -1.636 -0.598", "O -2.489 -0.890 -1.553", "Si -2.929 -0.475 -3.088", "O -2.288 -1.204 1.054", "Si -2.276 -1.869 2.565", "O 2.293 2.730 0.513", "O 2.933 -0.152 -1.496", "S 1.932 0.465 -2.368", "O 1.099 1.431 -1.627", "O 2.460 0.992 -3.606", "O 0.949 -0.701 -2.836", "O 1.813 0.968 2.291", "O -0.682 1.401 2.611", "O 2.028 -1.210 0.873", "H -0.316 1.158 -0.583", "H 0.563 -1.619 0.053", "H -4.406 -0.528 -3.172", "H -2.333 -1.439 -4.041", "H -2.451 0.895 -3.391", "H -2.935 -3.193 2.503", "H -0.878 -2.023 3.032", "H -3.025 -0.977 3.477", "H 0.550 -1.164 -2.042", "H 1.909 2.331 -0.303", "H 2.072 1.689 1.597", "H 3.232 2.872 0.316", "H 0.813 1.130 2.489", "H 1.893 0.079 1.810", "H -0.862 2.317 2.874", "H -0.946 1.334 1.663", "H 2.557 -1.940 1.232", "H 2.504 -0.886 0.070"], "saddle 1": ["O 2.573 0.052 -2.214", "Si 1.259 -0.123 -1.242", "O 1.132 0.891 0.070", "O -0.139 -0.516 -1.969", "Si -1.456 -1.499 -1.861", "O 1.622 -1.550 -0.407", "Si 2.305 -3.012 -0.778", "O -0.435 2.019 3.387", "O -1.758 2.548 -1.578", "S -2.026 2.401 -0.148", "O -2.358 1.012 0.199", "O -2.948 3.379 0.388", "O -0.650 2.722 0.604", "O -1.535 -0.090 2.421", "O 0.271 -1.832 2.046", "O 0.781 1.819 -2.323", "H 3.355 -0.475 -1.992", "H 1.372 0.493 0.923", "H -1.221 -2.699 -2.701", "H -1.684 -1.928 -0.463", "H -2.633 -0.769 -2.378", "H 1.459 -3.738 -1.756", "H 3.654 -2.798 -1.359", "H 2.405 -3.786 0.478", "H -0.970 2.501 4.038", "H -0.489 2.544 2.564", "H -0.138 2.123 -2.137", "H -1.867 0.281 1.543", "H -0.805 -0.801 2.232", "H -1.097 0.703 2.901", "H 0.713 -1.750 1.171", "H -0.106 -2.727 2.063", "H 1.355 2.563 -2.084", "H 0.060 2.042 0.363"], "intermediate 1": ["O 0.651 0.204 1.321", "Si 0.552 0.013 -0.314", "O -0.964 -0.302 -0.995", "O 1.775 0.476 -1.308", "Si 2.806 1.709 -1.662", "O 0.999 -1.675 -0.338", "Si 2.394 -2.366 -0.898", "O -0.030 1.868 -0.283", "O -2.122 -1.992 2.377", "S -0.926 -2.856 2.361", "O -0.696 -3.268 0.843", "O 0.279 -2.137 2.774", "O -1.153 -4.104 3.059", "O -1.943 2.219 1.680", "O -0.980 2.710 -2.588", "O -2.816 -0.072 0.805", "H 0.694 -0.623 1.845", "H -1.045 -1.203 -1.346", "H 3.316 2.330 -0.416", "H 3.933 1.135 -2.431", "H 2.124 2.739 -2.481", "H 2.342 -3.793 -0.500", "H 2.489 -2.280 -2.375", "H 3.591 -1.735 -0.292", "H -0.416 2.217 -1.142", "H -0.678 2.080 0.433", "H -2.550 -0.817 1.449", "H -0.039 -2.649 0.376", "H -2.537 2.987 1.632", "H -1.588 2.219 2.585", "H -1.949 2.670 -2.640", "H -0.758 3.634 -2.788", "H -2.171 -0.153 0.019", "H -2.585 0.816 1.239"], "saddle 2": ["O 0.583 0.195 1.291", "Si 0.419 0.138 -0.333", "O -1.045 -0.298 -1.005", "O 1.661 0.510 -1.328", "Si 2.727 1.704 -1.736", "O 0.978 -1.664 -0.417", "Si 2.440 -2.240 -1.051", "O -0.157 1.888 -0.263", "O -2.056 -2.177 2.499", "S -0.745 -2.924 2.267", "O -0.616 -3.139 0.788", "O 0.375 -2.078 2.725", "O -0.822 -4.189 2.981", "O -1.917 2.128 1.745", "O -1.068 2.830 -2.494", "O -2.795 -0.353 1.092", "H 0.630 -0.644 1.810", "H -1.087 -1.181 -1.402", "H 3.811 1.069 -2.518", "H 2.048 2.733 -2.557", "H 3.281 2.327 -0.511", "H 2.459 -3.674 -0.689", "H 2.448 -2.070 -2.516", "H 3.564 -1.524 -0.417", "H -0.541 2.285 -1.116", "H -0.797 2.075 0.482", "H -2.380 -1.235 1.770", "H 0.334 -2.336 0.084", "H -1.483 2.232 2.608", "H -2.567 2.848 1.696", "H -2.038 2.862 -2.531", "H -0.779 3.740 -2.670", "H -2.303 -0.371 0.230", "H -2.565 0.532 1.483"], "intermediate 2": ["O 0.749 0.368 1.292", "Si 0.424 0.219 -0.301", "O -1.121 -0.163 -0.785", "O 1.599 0.355 -1.432", "Si 2.724 1.379 -2.075", "O 0.846 -1.661 -0.278", "Si 2.153 -2.404 -1.069", "O 0.027 1.993 -0.354", "O -2.025 -1.950 3.029", "S -0.668 -2.686 2.681", "O -0.723 -2.981 1.232", "O 0.426 -1.758 2.975", "O -0.685 -3.870 3.510", "O -0.929 2.928 -2.578", "O -1.520 2.662 1.613", "O -2.658 0.095 1.520", "H 0.767 -0.428 1.868", "H -1.274 -1.074 -1.079", "H 3.450 2.079 -0.990", "H 3.662 0.552 -2.865", "H 2.060 2.370 -2.954", "H 2.098 -3.811 -0.617", "H 1.965 -2.316 -2.529", "H 3.410 -1.763 -0.639", "H -0.567 2.322 0.409", "H -0.354 2.355 -1.222", "H -2.221 -1.155 2.426", "H 0.237 -2.239 0.310", "H -1.540 2.297 -2.993", "H -0.214 3.043 -3.226", "H -2.052 1.840 1.716", "H -2.159 3.356 1.387", "H -3.620 0.072 1.393", "H -2.267 -0.026 0.622"], "saddle 3": ["O 0.531 0.446 1.305", "Si 0.317 0.450 -0.296", "O -1.020 -0.269 -0.935", "O 1.585 0.631 -1.282", "Si 2.834 1.580 -1.801", "O 1.053 -1.714 -0.248", "Si 2.525 -2.234 -0.837", "O -0.309 2.084 -0.349", "O -2.214 -2.194 2.766", "S -0.742 -2.761 2.597", "O -0.608 -3.157 1.185", "O 0.182 -1.669 2.926", "O -0.690 -3.871 3.524", "O -2.226 2.444 1.272", "O -0.800 3.184 -2.597", "O -2.920 -0.262 1.118", "H 0.494 -0.381 1.844", "H -0.918 -1.193 -1.212", "H 3.602 2.073 -0.635", "H 3.693 0.745 -2.667", "H 2.294 2.726 -2.570", "H 2.711 -3.640 -0.406", "H 2.529 -2.149 -2.314", "H 3.605 -1.386 -0.284", "H -0.516 2.518 -1.258", "H -1.075 2.296 0.322", "H -2.434 -1.449 2.115", "H 0.472 -2.335 0.278", "H -1.922 2.704 2.157", "H -2.590 1.533 1.373", "H 0.034 3.434 -3.029", "H -1.229 2.571 -3.216", "H -3.845 -0.415 0.867", "H -2.401 -0.339 0.285"], "the products' complex": ["O 0.451 -1.117 1.839", "Si 1.244 -1.282 0.422", "O 0.191 -1.565 -0.806", "O 2.036 0.091 0.114", "Si 2.914 1.398 0.604", "O 0.085 0.198 -2.739", "Si 1.419 1.072 -3.211", "O 2.251 -2.556 0.599", "O -2.162 1.495 -2.071", "S -2.359 1.775 -0.647", "O -0.890 1.882 -0.091", "O -3.043 3.029 -0.389", "O -3.000 0.651 0.066", "O -1.807 -2.608 2.300", "O -2.299 -1.799 -0.135", "O -0.613 1.352 2.389", "H -0.290 -1.728 2.073", "H -1.333 -1.772 -0.459", "H 4.019 1.599 -0.359", "H 3.462 1.146 1.959", "H 2.043 2.592 0.631", "H 2.554 0.123 -3.190", "H 1.225 1.607 -4.580", "H 1.671 2.201 -2.284", "H 2.747 -2.877 -0.170", "H -2.368 -2.271 3.018", "H -0.759 0.687 -2.542", "H -0.818 1.725 0.925", "H -1.756 -3.569 2.435", "H -2.246 -2.149 0.813", "H 0.167 -0.911 -1.569", "H -2.595 -0.818 -0.078", "H -0.178 0.469 2.314", "H 0.036 1.930 2.819"]}, "run_times": ["search by a learned potential (OrbMol-v2) plus a model of solvation (34 atoms): 886 s on 32 vCPUs (Intel Xeon).", "convergence of saddles, with the descents to their ends, by B3LYP-D4 in C-PCM water, in PySCF, 10 runs (34 atoms): 507 to 1,955 s each on 16 vCPUs (AMD EPYC, Intel Xeon).", "relaxation of the lowest candidates by B3LYP-D4 in C-PCM water, in PySCF, 5 runs (34 atoms): 200 to 983 s each on 16 vCPUs (AMD EPYC, Intel Xeon).", "vibrations by B3LYP-D4 in C-PCM water, in PySCF, 7 runs (34 atoms): 1,190 to 1,819 s each on 32 vCPUs (AMD EPYC, Intel Xeon).", "def2-TZVPD single points in PySCF, in four functionals in SMD water, and in ωB97M-V also in C-PCM and a vacuum, 12 runs (34 atoms): 1,054 to 1,536 s each on 8 vCPUs (AMD EPYC, Intel Xeon).", "search by a learned potential (OrbMol-v2) plus a model of solvation, 3 runs (12 to 19 atoms): 74 to 861 s each on 16 vCPUs (AMD EPYC).", "relaxation of the lowest candidates by B3LYP-D4 in C-PCM water, in PySCF, 4 runs (3 to 15 atoms): 17 to 315 s each on 4 vCPUs (AMD EPYC, Intel Xeon).", "vibrations by B3LYP-D4 in C-PCM water, in PySCF, 2 runs (15 to 19 atoms): 145 to 285 s each on 16 vCPUs (AMD EPYC).", "relaxation of the lowest candidates by B3LYP-D4 in C-PCM water, in PySCF (19 atoms): 231 s on 8 vCPUs (AMD EPYC).", "search by a learned potential (OrbMol-v2) plus a model of solvation, 2 runs (3 to 6 atoms): 10 to 18 s each on 4 vCPUs (AMD EPYC).", "vibrations by B3LYP-D4 in C-PCM water, in PySCF, 3 runs (3 to 12 atoms): 7 to 177 s each on 4 vCPUs (AMD EPYC).", "def2-TZVPD single points in PySCF, in four functionals in SMD water, and in ωB97M-V also in C-PCM and a vacuum, 5 runs (3 to 19 atoms): 18 to 340 s each on 4 vCPUs (AMD EPYC)."]}